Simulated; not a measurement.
{"property": "adsorption energy", "adsorbate": "CH4", "adsorbate_name": "methane", "adsorbate_formula": "CH4", "surface": "a free monolayer of MoS₂", "series": ["Adsorption of the hydrides of C, N, O and F on a free monolayer of MoS₂, changing the element", "Adsorption of the fluoromethanes on a free monolayer of MoS₂, changing the number of F", "Adsorption of CHx on a free monolayer of MoS₂, changing the number of H", "Adsorption of compounds of C on a free monolayer of MoS₂, changing the ligands", "Adsorption of the compounds MH4 on a free monolayer of MoS₂, changing the central atom M", "Adsorption of CH4 on layered materials, changing the material"], "definition": "The energy of the slab with one adsorbate, less those of the relaxed clean slab and the free adsorbate, so that a negative one means binding. It has no zero-point, thermal or spin–orbit term.", "method": "Plane-wave PAW DFT, with a dipole correction and Gaussian smearing of 0.01 eV, extrapolated to none. r²SCAN+rVV10 relaxed the slabs at a cutoff of 570 eV with a shifted 2×2 mesh. rev-vdW-DF2, RPBE-D3, HSE06-D3 and ωB97M-V are self-consistent single points on those structures, at 510 eV (570 for ωB97M-V). D3 is the dftd3 library's, with zero damping for RPBE and Becke–Johnson damping for HSE06. The free adsorbate is in a box, at Γ. The DFT code's cutoffs are the middle of a smooth edge, and its single points have its search for lower electronic states. The slab's runs have no spin, and that with the adsorbate was tested for a magnetic state.", "slab": "The sheet has the bulk crystal's lattice, and one atom is held so that it can't drift. Its cell has 32 S and 16 Mo, and one adsorbate on one side, which is 0.72 per nm².", "search": "The learned potential PET-MAD with D3 and another learned potential proposed poses from 208 starts and 68 further moves. DFT took a few steps in 10 trials, and went on to relax 4. The search was for the whole molecule, and didn't look for its reactions, whose products may lie much lower. Starts were put in contact, so a barrier may lie between the gas and a structure here.", "known_errors": "Against 9 measured energies of hydrocarbons, N₂ and CO on graphite or graphene, r²SCAN+rVV10 passed our check. It missed them by 0.01 eV on average (3% of their mean), and changes between like cases by 0.02 eV (7%). The other methods' errors in the energies were 6% in rev-vdW-DF2 and 6% in RPBE-D3. No other layered crystal was checked, so this case counts as unchecked. In 76 adsorptions of molecules on silicon and, less often, its oxide and nitride, mostly weak ones, the mean differences from our values corrected to CCSD(T) were 8% (0.05 eV) for r²SCAN+rVV10, 10% for rev-vdW-DF2, 12% for ωB97M-V, 15% for RPBE-D3 and 17% for HSE06-D3. In 70 random cases, two searches that were at least as thorough as this one differed by over 0.05 eV in five (by up to 1.2 eV, or about 50%), and in a sixth only one of them found a minimum with the molecule whole. So a lower structure is missed in a few per cent or more. In 25 cases, 1.3 to 2 times the area moved the energy by 0.02 eV on average (1%), and 0.19 at most. In 27 cases on nine crystalline faces, a slab half as thick again moved it by 0.01 eV on average (1%) and 0.08 at most, but on rutile TiO₂(110) the thickness moved it by up to 0.3 eV (12%).", "adsorption_energy_eV": {"r²SCAN+rVV10": -0.12, "rev-vdW-DF2": -0.12, "RPBE-D3": -0.15, "HSE06-D3": -0.17, "ωB97M-V": -0.14}, "agreement": "The 5 functionals agree on the sign. They span 0.05 eV, or 42% of r²SCAN+rVV10's value.", "in_r²SCAN+rVV10": {"geometry": {"about": "A bond here is a distance within 0.4 Å of the sum of two covalent radii, or 0.3 Å with H.", "binding": "No atom of it is within bonding distance of the surface, and it has no ordinary hydrogen bond.", "pair_that_comes_nearest_to_a_bond_ang": {"adsorbate C to surface S": 3.78}, "height_of_its_lowest_C_over_the_outermost_S_ang": 3.32, "its_most_changed_bonds_free_and_adsorbed_ang": {"C–H": [[1.087, 1.089], [1.087, 1.088], [1.088, 1.089], [1.088, 1.088]]}, "largest_move_in_the_slab_but_for_H_ang": {"S": 0.0}, "shortest_distance_to_its_periodic_images_ang": 10.92}, "parts_of_the_energy_eV": {"straining_the_slab": 0.0, "straining_the_adsorbate": 0.0, "joining_the_two_in_those_shapes": -0.12}, "rVV10's_term_within_the_whole_eV": -0.09, "bader_charges_e": {"net_on_the_adsorbate's_atoms": 0.0}, "dipole_of_the_free_adsorbate_debye": 0.0, "shift_of_the_vacuum_level_on_adsorption_eV": -0.02, "vibrations": {"about": "Harmonic and unscaled. The slab is fixed. Modes against the surface are rough, and those under 100 cm⁻¹ aren't listed.", "free_per_cm": [3151, 3149, 3149, 3031, 1561, 1561, 1326, 1325, 1325], "adsorbed_per_cm": [3145, 3140, 3138, 3021, 1552, 1551, 1321, 1320, 1318], "change_of_zero_point_energy_on_adsorption_eV": 0.02}, "structure": {"about": "In Å, from the slab's nearest atom, with z along the outward normal.", "cell_ang": [[12.693, 0.0, 0.0], [-6.346, 10.992, 0.0], [0.0, 0.0, 20.0]], "adsorbate": ["C 1.56 -0.93 3.32", "H 0.68 -1.45 2.95", "H 2.46 -1.45 2.96", "H 1.56 -0.93 4.40", "H 1.57 0.09 2.95"], "nearest_atoms_of_the_slab": ["S 0.00 0.00 0.00", "S 1.59 -2.75 0.00", "S 3.18 0.00 0.00", "S -1.58 -2.75 0.00", "S 1.59 2.75 0.00", "S 4.76 -2.75 0.00", "Mo 0.00 -1.83 -1.55", "Mo 1.59 0.92 -1.55", "Mo 3.17 -1.83 -1.55", "S 0.00 -5.50 0.00"]}}, "orbital_levels_from_the_vacuum_eV": {"about": "A thin slab's edges differ from a thick crystal's, and may be those of either face. An empty level within 1.2 eV of the vacuum is left out.", "r²SCAN+rVV10": {"clean_slab_over_the_whole_zone": {"highest_filled": -6.16, "lowest_empty": -4.4}, "free_adsorbate": {"highest_filled": -9.78}, "clean_slab_on_the_mesh": {"highest_filled": -6.19, "lowest_empty": -4.34}, "with_the_adsorbate_on_the_mesh": {"highest_filled": -6.16, "lowest_empty": -4.31, "shares_of_those_on_the_adsorbate": [0.0, 0.0]}}, "HSE06": {"clean_slab_over_the_whole_zone": {"highest_filled": -6.38, "lowest_empty": -4.23}, "free_adsorbate": {"highest_filled": -10.58}, "clean_slab_on_the_mesh": {"highest_filled": -6.44, "lowest_empty": -4.16}, "with_the_adsorbate_on_the_mesh": {"highest_filled": -6.42, "lowest_empty": -4.14, "shares_of_those_on_the_adsorbate": [0.0, 0.0]}}}, "runs_below": "They are those on the slab with its adsorbate, and any that ran out of memory. The references' had like inputs, and are left out with their warnings. The first steps were stopped after six on purpose, which the DFT code can call a failure.", "run_times": ["relaxations with a learned potential, and not DFT, 2 runs (53 atoms): 1 to 11 s each on one shared H100.", "anneals by molecular dynamics, and relaxations with a learned potential, and not DFT (53 atoms): 24 s on one shared H100.", "search for poses with the learned potential PET-MAD-S 1.6.0 and D3 (53 atoms): 242 s on 16 vCPUs (Intel Xeon).", "r²SCAN+rVV10 first steps from several poses in the DFT code, 3 runs (53 atoms): 157 to 325 s each on 8 vCPUs (AMD EPYC).", "r²SCAN+rVV10 relaxation, 2 runs (53 atoms): 28 to 31 s each on 8 vCPUs (AMD EPYC).", "r²SCAN+rVV10 forces at displaced structures, for vibrations, in the DFT code (53 atoms): 776 s on 8 vCPUs (AMD EPYC).", "r²SCAN+rVV10 single point, 2 runs (53 atoms): 358 to 409 s each on 8 vCPUs (AMD EPYC).", "rev-vdW-DF2 and RPBE single points (53 atoms): 37 s on 8 vCPUs (AMD EPYC).", "HSE06 single point (53 atoms): 23 s on one H200.", "ωB97M-V single point (53 atoms): 36 s on one H100."]}